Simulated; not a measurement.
{"formula": "Cs3Rb5H8", "space_group": "R-3m", "property": "band gap under pressure", "method": {"name": "r²SCAN+rVV10, from cells of slightly less and more volume with the shape and atoms relaxed, at 0 K", "program": "dft", "known_error": "In our tests of r²SCAN on nine mostly stiff crystals without moments, the gap's dE/d ln V was on average 1.0 eV from the measured one and its dE/dP 7 meV per GPa, though a soft crystal's error per GPa can be many times that."}, "notes": ["The remaining notes are on the crystal's structure and ground state.", "The gap in r²SCAN+rVV10 is typically 20 to 30% too narrow, by our tests."], "values": {"gap_slope_with_pressure_meV_per_GPa": -121, "gap_slope_with_log_volume_eV": 1.44, "least_direct_gap_slope_with_log_volume_eV": 1.44, "hydrostatic_bulk_modulus_GPa": 11.9}, "structure": {"cell": {"a": 8.58, "c": 21.137}, "sites": [["Cs", "9d", 0.5, 0, 0.5], ["Rb", "3a", 0, 0, 0], ["Rb", "3b", 0, 0, 0.5], ["Rb", "9e", 0.5, 0, 0], ["H", "6c", 0, 0, 0.2555], ["H", "18h", 0.1631, 0.8369, 0.5869]], "relaxed_in": "r²SCAN+rVV10", "starting_structure": "a calculated one from the Alexandria database"}, "ground_state": {"method": "r²SCAN+rVV10", "program": "dft", "energy_above_hull_meV_per_atom": 8, "band_gap_eV": 2.51, "magnetic_order": "none"}, "notes_on_the_results": {"notes": ["With 2% less and more volume (steps of 0.02 in ln V), and the shape and atoms relaxed, the pressure changes by +0.25 and −0.23 GPa, which is a bulk modulus of 11.9 GPa. Each 1% of volume changes a by 0.34% and c by 0.32%.", "The r²SCAN+rVV10 gap changes by −30 meV when squeezed and by +28 meV when stretched, so dE/d ln V is 1.44 eV and dE/dP is −121.0 meV per GPa.", "The gap stays direct, so the least direct gap has nearly the same slope."]}, "run_times": {"this_property": ["r²SCAN+rVV10 relaxation in a fixed cell, 5 runs (16 atoms, 108 k-points): from 8 s to 10 s (both of those: 3 steps) on 16 vCPUs (Intel Xeon), summing to 44 s.", "r²SCAN+rVV10 single point with band energies, 3 runs (16 atoms, 3×3×3 k-mesh, bands at 24 k-points): 5 to 7 s each on 16 vCPUs, summing to 19 s.", "Together these used 17 vCPU-minutes."]}}